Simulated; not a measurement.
{"formula": "C7H5Cl2NO", "space_group": "P-1", "property": "orbital make-up of the electronic states", "method": {"name": "r²SCAN+rVV10, with Löwdin's projections of the states", "program": "our DFT code", "known_error": "In our tests on 61 crystals, our DFT code and VASP agreed within 0.05 eV on a centre and 1 point on a share nine times in ten, but another choice of orbitals often changes a share by 10 to 60% of itself, and typically moves a centre by 0.1 eV, or by 0.3 for an early metal's d and 0.7 for a metal's p."}, "notes": ["Our DFT code projects the states on free atoms' orbitals, made orthogonal by Löwdin's method, and our own script averages over energy, so counts and shares are approximate.", "A shell's centre is the mean energy of the middle 80% of its filled states, over all its element's atoms, and its marks are the means around their 10% and 90% points. Its count includes its share of the bonds, so a formally empty shell has one too.", "What a shell has below the lowest energy that is counted, as in the 2s bands of N, O and F, is left out, so its count can be short.", "Energies are from the valence-band top, and states are counted down to −12 eV. A shell may have gaps between its marks, so its centre is a mean and needn't be a level. Weight in a distant band can pull a mark far out, and the centre too.", "The shares of the highest filled and the lowest empty state are means over any states that are degenerate with them. Those within 0.3 eV can differ, since a flatter band nearby can outweigh that state.", "The rest of the states lies in shells that aren't named, such as most elements' outer s, or in no orbital, as between the atoms.", "The remaining notes are on the crystal's structure and ground state.", "In a crystal of molecules, the gap in r²SCAN+rVV10 was typically 35 to 45% narrower than by G₀W₀ in our tests."], "caution": "The crystal's structure or ground state is in some doubt; see the notes after the results.", "structure": {"cell": {"a": 3.673, "b": 14.357, "c": 13.915, "alpha": 89.43, "beta": 83.14, "gamma": 87.71}, "sites": [["C", "2i", 0.0687, 0.2526, 0.0853], ["C", "2i", 0.129, 0.279, 0.1791], ["C", "2i", 0.1582, 0.1586, 0.0615], ["C", "2i", 0.0843, 0.688, 0.9863], ["C", "2i", 0.2667, 0.2166, 0.2436], ["C", "2i", 0.2956, 0.0953, 0.125], ["C", "2i", 0.3364, 0.4007, 0.6459], ["C", "2i", 0.3493, 0.1248, 0.2166], ["C", "2i", 0.3947, 0.3725, 0.7386], ["C", "2i", 0.3566, 0.8133, 0.5012], ["C", "2i", 0.4116, 0.3378, 0.5707], ["C", "2i", 0.4029, 0.7796, 0.3212], ["C", "2i", 0.4543, 0.7542, 0.4167], ["C", "2i", 0.5234, 0.2824, 0.7551], ["H", "2i", 0.2318, 0.4702, 0.6311], ["H", "2i", 0.1618, 0.494, 0.0614], ["H", "2i", 0.3099, 0.2407, 0.3147], ["H", "2i", 0.2318, 0.7807, 0.5676], ["H", "2i", 0.3397, 0.4203, 0.7988], ["H", "2i", 0.2198, 0.7222, 0.0408], ["H", "2i", 0.3601, 1.0085, 0.5732], ["H", "2i", 0.3638, 0.0243, 0.102], ["H", "2i", 0.4592, 0.0771, 0.2676], ["H", "2i", 0.4293, 0.7406, 0.1731], ["O", "2i", 0.2178, 0.5606, 0.0669], ["O", "2i", 0.2818, 0.9438, 0.5857], ["N", "2i", 0.056, 0.5996, 0.991], ["N", "2i", 0.4118, 0.9006, 0.4999], ["Cl", "2i", 0.1053, 0.1194, 0.9462], ["Cl", "2i", -0.0219, 0.6086, 0.7795], ["Cl", "2i", 0.2299, 0.8898, 0.2944], ["Cl", "2i", 0.3221, 0.3744, 0.4561]], "relaxed_in": "r²SCAN+rVV10", "starting_structure": "a measured one from the Crystallography Open Database"}, "values": {"filled_shells": {"C 2p": {"electrons_per_atom": 2.7, "centre_eV": -5.02, "lower_mark_eV": -9.6, "upper_mark_eV": -0.9}, "H 1s": {"electrons_per_atom": 0.6, "centre_eV": -6.14, "lower_mark_eV": -10.0, "upper_mark_eV": -3.2}, "O 2p": {"electrons_per_atom": 4.5, "centre_eV": -4.51, "lower_mark_eV": -8.6, "upper_mark_eV": -0.5}, "N 2p": {"electrons_per_atom": 3.2, "centre_eV": -4.46, "lower_mark_eV": -8.4, "upper_mark_eV": -0.6}, "Cl 3p": {"electrons_per_atom": 5.1, "centre_eV": -3.28, "lower_mark_eV": -6.5, "upper_mark_eV": -1.3}}, "shares_within_0.3_eV_of_the_valence_band_top_percent": {"C 2p": 52, "O 2p": 24, "N 2p": 13, "Cl 3p": 9, "H 1s": 1, "the rest": 1}, "shares_within_0.3_eV_of_the_conduction_band_bottom_percent": {"C 2p": 63, "N 2p": 24, "O 2p": 5, "Cl 3p": 2, "the rest": 5}, "shares_of_the_highest_filled_state_percent": {"C 2p": 55, "O 2p": 23, "N 2p": 14, "Cl 3p": 7, "H 1s": 1, "the rest": 1}, "shares_of_the_lowest_empty_state_percent": {"C 2p": 63, "N 2p": 24, "O 2p": 4, "Cl 3p": 2, "H 1s": 1, "the rest": 6}}, "ground_state": {"method": "r²SCAN+rVV10", "program": "our DFT code", "energy_above_hull_meV_per_atom": 400, "magnetic_order": "none"}, "notes_on_the_results": {"notes": ["The remaining notes are on the crystal's structure and ground state.", "The crystal's relaxation moved far from the starting structure.", "Its volume ends 7% smaller than in the measured structure from which it began. The calculation leaves out thermal and zero-point expansion."]}, "run_times": {"this_property": ["Our DFT code, r²SCAN+rVV10 single point with density of states (64 atoms, 63 k-points, 240-point k-mesh for the density of states): 5.1 min on 16 vCPUs (Intel Xeon)."]}}